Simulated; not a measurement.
{"formula": "Ba2InSbSe5", "space_group": "Cmc2_1", "property": "point defect", "of": {"defect": "Mg on In's site"}, "method": {"name": "HSE06 supercell at one k-point, with the atoms held where r²SCAN+rVV10 left them after a search in PBEsol, and corrected for its size", "program": "VASP 6.6.1, with our DFT code for the band gap and the permittivities, and pydefect 0.10.1 for the correction"}, "notes": ["This Mg has no valence electron left to give once the defect's charge is −1, so at +1 the further holes are on the host's atoms. Only the nearest neighbours are listed, so longer bonds may be left out.", "The remaining notes are on the crystal's structure and ground state.", "Without spin–orbit coupling, a narrow gap in r²SCAN+rVV10 of a compound of Sb, Te, Hg or Tl can be too wide as well as too narrow."], "caution": "Some of these results are doubtful; see the notes after them.", "values": {"host_band_gap_eV": 1.48, "stable_charges": [1, -1], "further_charges_may_be_stable": true, "transition_levels": [{"charges": "+1/-1", "above_valence_band_eV": 0.12, "below_conduction_band_eV": 1.36}]}, "structure": {"cell": {"a": 4.304, "b": 19.022, "c": 13.157}, "sites": [["Ba", "4a", 0, 0.1134, 0], ["Ba", "4a", 0, 0.1297, 0.3788], ["In", "4a", 0, 0.4393, 0.2418], ["Sb", "4a", 0, 0.218, 0.6658], ["Se", "4a", 0, 0.0439, 0.6306], ["Se", "4a", 0, 0.2836, 0.0252], ["Se", "4a", 0, 0.3104, 0.3213], ["Se", "4a", 0, 0.3545, 0.687], ["Se", "4a", 0, 0.4963, 0.9121]], "relaxed_in": "r²SCAN+rVV10", "starting_structure": "a measured one from the Crystallography Open Database"}, "ground_state": {"method": "r²SCAN+rVV10", "program": "our DFT code", "energy_above_hull_meV_per_atom": 0, "magnetic_order": "none"}, "notes_on_the_results": {"notes": ["By its imaginary polar vibration the perfect crystal would distort at 0 K, and these numbers are for the undistorted form.", "Charges from +1 to −1 were calculated, in a supercell of 54 atoms whose images lie 11.5 Å apart. There, at one mean-value k-point, away from Γ, VASP relaxed ten defect structures with PBEsol, and then, with r²SCAN+rVV10, the best at each charge that the defect held. A relaxation stops, often at its first step in the second functional, once it is predicted to gain under 4 meV more in the first or 8 meV in the second, and that gain is counted. One that runs out of steps may have up to 50 meV left. The size correction (after Kumagai and Oba) uses a static permittivity taken as 15 to over 200 by axis. In our DFT code's perturbation theory with r²SCAN a polar vibration is imaginary, at 38i cm⁻¹, so the crystal has no static permittivity of its own, and that vibration is taken as real and very soft.", "VASP then ran HSE06 on three of the defect's structures and on the perfect cell, with the atoms held. Those are the states that were stable in r²SCAN or might become so, and the hybrid hasn't tested any other charge. The valence-band top is the perfect cell's highest level, moved by r²SCAN's step from its k-point to the true top, and the gap of 1.5 eV is HSE06's by our DFT code. These values leave out spin–orbit coupling, which narrows the ground state's gap by 0.03 eV.", "As the Fermi level rises through the gap, the defect's charge goes from +1 to −1. (+1/−1) lies 0.12 eV above the valence-band top and 1.36 eV below the conduction-band bottom. It takes more than one electron at once (negative U), and there the charge 0 lies 0.11 eV higher by a hydrogen-like estimate.", "Counting from the valence-band top, the study from r²SCAN+rVV10's energies, in the same gap, has (0/−1) shallow, under 0.01 eV from the valence-band top by a hydrogen-like model.", "At a charge of −1, it has 4 Se at 2.51 to 2.70 Å, where In had 4 Se at 2.55 to 2.66 Å. At a charge of +1, it has 4 Se at 2.51 to 2.64 Å, where In had 4 Se at 2.55 to 2.66 Å, and lies 0.7 Å off the site, and one Se atom has moved 1.1 Å towards the defect's site, and two Se have formed a bond of 2.44 Å.", "In HSE06 some of the charge is in a band at a charge of 0, so that state is left out.", "A charge of 0 came out stable in r²SCAN, and here its energy is only an estimate, so the level that skips it may be false."], "on_the_method": {"known_error": "Only two deep acceptors' levels were checked, which were 0.06 and 0.13 eV deeper than measured."}}, "run_times": {"this_property": ["Our DFT code, r²SCAN single point, 2 runs (18 atoms): 50 s (20 k-points) and 2.4 min (80 k-points) on 4 vCPUs (Intel Xeon).", "Our DFT code, r²SCAN single point with band energies, 2 runs (18 atoms, 20 k-points): 12 s (bands at 21 k-points) and 18 s (bands at 49 k-points) on 16 vCPUs (AMD EPYC).", "Our DFT code, r²SCAN single point with band energies (18 atoms, 20 k-points, bands at 17 k-points): 2.0 min on 4 vCPUs (Intel Xeon).", "Our DFT code, HSE06 single point with band energies (18 atoms, 40 k-points, bands at 2 k-points): 6.8 min on 32 vCPUs (AMD EPYC).", "Our DFT code, r²SCAN single point with band energies (18 atoms, 60 k-points, bands at 4 k-points): 43 s on 4 vCPUs (AMD EPYC).", "Our DFT code, r²SCAN DFPT Γ-point phonons, permittivity and Born charges with their ground state (18 atoms, 40 k-points, further k-points of its own for the field's response): 3.2 min on 16 vCPUs (AMD EPYC).", "Our DFT code, r²SCAN DFPT Γ-point phonons with their ground state (18 atoms, 120 k-points): 3.2 min on 16 vCPUs (AMD EPYC).", "pydefect, finite-size charge corrections, 15 runs: 2 to 5 s each on 4 vCPUs, summing to 47 s.", "Its runs, timed or not, include those on the perfect crystal, and the semilocal search for the defect's structures."]}}